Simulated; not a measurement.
{"property": "capture of carriers at a defect's level", "host": "monoclinic ZrO₂", "formula": "ZrO2", "space_group": "P2_1/c", "defect": "an interstitial C", "symbol": "C_i", "level": "(+1/0)", "series": ["Capture at the levels of C_i in monoclinic ZrO₂", "Capture at the (+1/0) level of C_i in monoclinic ZrO₂, alone and with a neighbouring defect", "Capture at the (+1/0) level of interstitials in monoclinic ZrO₂", "Capture at the (+1/0) level of interstitial C, in several hosts"], "method": "Every value is calculated by DFT, and not measured, in our plane-wave PAW DFT code. Each is under its method's name: the screened hybrid HSE06; DD-r²SCAN, which is r²SCAN with a share of 1/ε∞ = 0.206 of unscreened exact exchange; the middle-range hybrid HISS; or plain r²SCAN, whose gap is too narrow. The cell has 144 sites, on r²SCAN's lattice, with one mean-value k-point and smooth cutoffs centred on 510 eV (HSE06 and HISS) and 540 eV (DD-r²SCAN and r²SCAN). Each charge's start came from a search of many sites, shapes and spins in r²SCAN and HSE06. HSE06 relaxed those starts. To find two states that a downhill path joins, one charge's structure is then given the other charge and relaxed. Each method relaxed both states at those spins, and followed each along the line through the minima, with closed shells kept unpolarised. Lower electronic states were searched for at both minima's structures, and not at the other points. The points take a looser SCF tolerance than the default, which moved a test's energy by under 0.2 meV. Where the carrier leaves its orbital on the defect, the difference of the two curves is extended as a straight line. Levels have Kumagai and Oba's correction (Phys. Rev. B 89, 195205), and count from that method's own band edges. The ions beyond the cell are added, as a second vibration that a point charge displaces, to the relaxation energies, Huang–Rhys factors, light, barriers and cross-sections. Cross-sections follow Alkauskas, Yan and Van de Walle (Phys. Rev. B 90, 075202), on each method's anharmonic curves. All take HSE06's electron–phonon coupling with the bands within 26 meV of the edge, uncorrected for the cell's charge, and a point charge's Sommerfeld factor at HSE06's harmonic mean mass. That analysis is by our own code. There is no spin–orbit coupling, dispersion term, vibrational entropy or narrowing of the gap by vibrations.", "lab_check": {"result": "This kind missed most of the marks that were set before it was compared with measurements. Only its levels passed. The figures are HSE06's, mostly for Si, Ge and GaN, and no gate oxide or silicon nitride was checked.", "levels": "Passed in HSE06 and DD-r²SCAN, and missed in the other two. 55 of 57 were found, and missed by 0.13 eV on average (10% of the gap), and by up to 0.67. DD-r²SCAN's missed by 0.13, HISS's by 0.18 and r²SCAN's by 0.28. Differences within a host missed by 0.14 eV, which is 90% of their mean size, though those over 0.2 eV had the right sign in 93% of pairs. The only three in oxides (Ga₂O₃ and ZnO) were all about 0.4 eV too shallow (34 to 71% of their depth). HSE06's gaps of GaN and AlN are 8% too narrow, and the other hybrids' 5 to 16% too wide. Oxides' gaps may be further off.", "relaxation_energies": "Missed. 20 were too large by 0.17 eV on average (53% of the measured mean), as an offset and not a factor, and the other hybrids' were larger still. In GaN about 0.07 eV of that comes from how the measured ones are defined. Changes within a host were good to 28%, and those over 0.1 eV had the right sign in 96% of pairs. Ten phonon energies were 37% too low, largely as they leave out the ions beyond the cell.", "light": "Missed. All 16 energies were too low, by 0.45 eV on average (17%; DD-r²SCAN's missed by 12% and HISS's by 11%) and by up to 1.3 in ZnO, though changes over 0.2 eV within a host all had the right sign. Ten widths in GaN were within 11% on average, but their order was unreliable.", "cross_sections": "Missed badly. 30 of 44 got a value. The 16 that release under three times their relaxation energy were off by a median factor of 10, and by up to 10⁵. The other 14 were off by a median factor of about 6,000, and by up to 10¹⁰ or more, nearly all too low, as were all 7 at attractive centres.", "barriers": "Missed. The cross-sections' own had a value for only 11, which missed by 0.02 eV on average, or as much as their size. Of the 16 classical barriers on the curves, 8 were under 0.1 eV, and the rest were 0.12 to 2.3 eV. So a high barrier or a small cross-section here doesn't show that the real capture is slow."}, "known_error": "A random sample, of 69 levels of 25 defects, was repeated in HSE06 in a cell about twice as large, at one k-point. In gaps over 2 eV the levels moved by 0.3% of the gap on average, the relaxation energies by 1.5% of their mean and the barriers by 5% of theirs. In narrower gaps those were 1.3%, 7% and 27%, the last mostly in a few cases. Cross-sections typically moved under twofold, but at worst by over 10⁵ (in Ge). By the later, fuller set of those repeats, about one in nine distances between the minima, and one in seven Huang–Rhys factors, moved by 10% or more. Searching 26 crossings in all coordinates changed their barriers by about 20% of their mean, and lowered 5 by over 0.1 eV. In a small cell, VASP's HSE06 repeated 172 sums of the two relaxation energies to 0.3% of their mean in the wider gaps, and to 0.5% in the narrower. In one more it ended in another electronic state, and was 55% higher. A barrier that rests on an extended curve is rough. Searching 47 defects again, with three times the random moves, found a state that was over 0.1 eV lower at 5 of their 154 stable charges (3%), all in oxides.", "definitions": "Q is the mass-weighted distance along the straight line from the higher charge's minimum (x = 0) to the lower's (x = 1). A charge's relaxation energy is its energy at the other's structure above its own minimum. Its phonon energy is from the cell's curvature along Q about that minimum, and its Huang–Rhys factor counts the phonons in its relaxation. A barrier on the curves is the least classical energy at which the two states meet, with the carrier at its band's edge. Tunnelling or a crossing off the line can make a real activation energy far lower, and a repulsive centre's field adds to it. Marcus's is (released − λ)²/4λ, for the mean relaxation energy λ, where the two are within twofold. A capture is inverted if it releases more than the final charge's relaxation energy. Light's energies are vertical ones, between the level and that band's edge. They're given where they lie in the gap and both charges keep the carrier on the defect, and don't show that it glows. A width is at half height, for a Gaussian. It takes one vibration along the line for all those in the cell, and so is narrower than they would give wherever soft and stiff ones both take part. A cross-section is for direct capture by many phonons alone, into one final structure, and is the coefficient over √(3kT/m), with the density-of-states mass. It leaves out capture through excited or hydrogen-like states, other vibrations, Auger capture and light, so a real one can be far larger. The carrier is taken to be in its band, though many oxides trap holes by themselves. A host's atom between the sites, with an empty site beside it, has sometimes just swung aside by about 1 Å, with its bonds whole. A small v is a vacancy.", "notes_with_values_in_HSE06_unless_they_name_another_method": ["In this host HSE06 traps a hole with no defect, about 0.18 eV from its band's edge. So a defect binds one only by as much as its level is deeper than that."], "band_gap_eV": {"HSE06": 5.29, "DD-r²SCAN": 6.01, "HISS": 6.14, "r²SCAN": 4.15}, "level_above_valence_band_eV": {"HSE06": 3.63, "DD-r²SCAN": 4.07, "HISS": 4.29, "r²SCAN": 2.87}, "distance_between_the_minima_u½Å": {"HSE06": 1.95, "DD-r²SCAN": 2.0, "HISS": 2.02, "r²SCAN": 1.96}, "longest_move_of_an_atom_Å": {"HSE06": 0.24, "DD-r²SCAN": 0.25, "HISS": 0.24, "r²SCAN": 0.25}, "part_of_each_relaxation_energy_from_ions_beyond_the_cell_eV": 0.27, "states": [{"charge": 1, "net_spin_μB": 1, "structure_in_HSE06": "One C lies between the sites, with 2 O at 1.40 Å and 2 Zr at 2.34 to 2.39 Å.", "relaxation_energy_eV": {"HSE06": 1.38, "DD-r²SCAN": 1.43, "HISS": 1.49, "r²SCAN": 1.31}, "phonon_energy_meV": {"HSE06": 46, "DD-r²SCAN": 45, "HISS": 45, "r²SCAN": 45}, "Huang_Rhys_factor": {"HSE06": 27.0, "DD-r²SCAN": 29.0, "HISS": 30.0, "r²SCAN": 26.0}}, {"charge": 0, "net_spin_μB": 0, "structure_in_HSE06": "One C lies between the sites, with 2 O at 1.46 to 1.52 Å and 2 Zr at 2.14 to 2.35 Å.", "relaxation_energy_eV": {"HSE06": 1.34, "DD-r²SCAN": 1.42, "HISS": 1.51, "r²SCAN": 1.23}, "phonon_energy_meV": {"HSE06": 55, "DD-r²SCAN": 55, "HISS": 57, "r²SCAN": 53}, "Huang_Rhys_factor": {"HSE06": 23.0, "DD-r²SCAN": 24.0, "HISS": 25.0, "r²SCAN": 21.0}}], "electron_capture": {"reaction": "C_i(+1) + e⁻ → C_i(0)", "centre": "attractive", "energy_released_eV": {"HSE06": 1.66, "DD-r²SCAN": 1.94, "HISS": 1.84, "r²SCAN": 1.28}, "barrier_on_the_curves_eV": {"HSE06": 0.02, "DD-r²SCAN": 0.06, "HISS": 0.02, "r²SCAN": 0.0}, "Marcus's_barrier_eV": {"HSE06": 0.02, "DD-r²SCAN": 0.05, "HISS": 0.02, "r²SCAN": 0.0}, "emitted_light_eV": {"HSE06": 0.32, "DD-r²SCAN": 0.52, "HISS": 0.33, "r²SCAN": 0.05}, "absorbed_light_that_frees_the_carrier_eV": {"HSE06": 3.04, "DD-r²SCAN": 3.37, "HISS": 3.33, "r²SCAN": 2.59}, "doubts_on_the_cross_section": "A value over 1.4e-14 cm² passes what s-wave scattering allows at 300 K, so it only shows that the capture is very fast.", "direct_multiphonon_cross_section_at_300_K_cm²": {"HSE06": 1.3e-14, "DD-r²SCAN": 5.6e-15, "HISS": 1.4e-14, "r²SCAN": 2.4e-14}, "its_range_among_the_hybrids_in_decades": 0.4, "in_HSE06": {"coupling_eV_per_u½Å": 0.013, "coupling_taken_at": "C_i(0)", "Sommerfeld_factor_at_300_K": 9.7, "coefficient_at_300_K_cm³_per_s": 8.8e-08, "cross_section_cm²": {"150 K": 2.4e-14, "450 K": 9.4e-15}, "its_activation_energy_near_300_K_eV": -0.02}}, "hole_capture": {"reaction": "C_i(0) + h⁺ → C_i(+1)", "centre": "neutral", "energy_released_eV": {"HSE06": 3.63, "DD-r²SCAN": 4.07, "HISS": 4.29, "r²SCAN": 2.87}, "barrier_rests_on_an_extended_curve_in": "HSE06, DD-r²SCAN and HISS", "Marcus's_barrier_eV": {"HSE06": 0.95, "DD-r²SCAN": 1.23, "HISS": 1.3, "r²SCAN": 0.5}, "emitted_light_eV": {"HSE06": 2.25, "DD-r²SCAN": 2.64, "HISS": 2.81, "r²SCAN": 1.56}, "its_width_at_0_K_eV": {"HSE06": 0.65, "DD-r²SCAN": 0.66, "HISS": 0.67, "r²SCAN": 0.62}, "absorbed_light_that_frees_the_carrier_eV": {"HSE06": 4.97, "DD-r²SCAN": 5.49, "HISS": 5.81, "r²SCAN": 4.1}, "direct_multiphonon_cross_section_at_300_K_cm²": {"HSE06": 6.8e-24, "DD-r²SCAN": "under 1e-24", "HISS": "under 1e-24", "r²SCAN": 1.1e-19}, "in_HSE06": {"coupling_eV_per_u½Å": 0.03, "coupling_taken_at": "C_i(+1)", "Sommerfeld_factor_at_300_K": 1.0, "coefficient_at_300_K_cm³_per_s": 4.3e-17, "cross_section_cm²": {"150 K": 1.9e-24, "450 K": 5.5e-23}, "its_activation_energy_near_300_K_eV": 0.1}}, "agreement_between_methods": {"the_level_lies": {"in the gap's upper half": "HSE06, DD-r²SCAN, HISS and r²SCAN"}, "the_lower_barrier_on_the_curves_is": {"the electron's": "HSE06, DD-r²SCAN, HISS and r²SCAN"}, "the_electron's_capture_is": {"inverted": "HSE06, DD-r²SCAN, HISS and r²SCAN"}, "the_hole's_capture_is": {"inverted": "HSE06, DD-r²SCAN, HISS and r²SCAN"}, "range_of_λ_among_the_hybrids_as_percent_of_its_mean": 10}, "atoms_in_HSE06": {"orbital_that_takes_the_carrier": "By Löwdin's projections at x = 0.5 and one k-point, which can make like atoms differ, it has 43% on C1 (mostly p), 24% on Zr2 (mostly d), 6% on O2 (mostly p) and 6% on O1 (mostly p), and 1% on the half of the atoms that is furthest from the defect.", "bonds_and_near_distances_that_change_most_Å_from_+1_to_0": ["Zr2–C1 2.391 → 2.138", "O1–C1 1.397 → 1.522", "Zr2–O7 2.078 → 2.192", "Zr4–O1 2.349 → 2.266", "Zr3–O2 2.188 → 2.113", "Zr2–O6 2.116 → 2.191"], "columns": "atom | place at x = 0, in Å from the defect's middle | move to x = 1, in Å | moments at x = 0 and 1, in μB | Bader charges likewise", "nearest_atoms": ["C1 | 0.00 0.00 0.00 | 0.22 0.00 0.09 | 0.44 0.00 | 0.61 0.09", "O1 | 0.09 0.83 -1.12 | -0.06 0.00 -0.05 | 0.10 0.00 | -1.31 -1.24", "O2 | 0.46 -1.27 -0.34 | 0.00 -0.09 -0.01 | 0.11 0.00 | -1.31 -1.27", "Zr1 | -1.33 0.37 1.89 | 0.04 -0.02 -0.03 | 0.01 0.00 | 2.68 2.66", "Zr2 | 2.12 0.02 -1.11 | -0.10 0.04 0.06 | 0.15 0.00 | 2.64 2.51", "O3 | 0.25 -0.86 2.40 | -0.03 -0.07 0.05 | 0.01 0.00 | -1.32 -1.32", "O4 | -0.36 2.14 1.37 | -0.01 0.01 -0.01 | 0.01 0.00 | -1.32 -1.32", "O5 | -2.22 -1.16 0.58 | 0.01 0.01 -0.01 | 0.02 0.00 | -1.37 -1.38", "Zr3 | -1.15 -2.71 -0.66 | 0.01 0.01 0.00 | 0.03 0.00 | 2.72 2.72", "Zr4 | -0.61 0.35 -3.31 | 0.00 0.01 0.02 | 0.02 0.00 | 2.73 2.72", "O6 | 3.01 1.52 -2.31 | 0.01 0.03 0.00 | 0.00 0.00 | -1.39 -1.39", "O7 | 3.52 -1.18 -2.06 | -0.01 -0.01 0.00 | 0.01 0.00 | -1.38 -1.40"]}, "curves_in_HSE06": {"columns": "x | Q in u½Å | the cell's energy in eV above its own minimum, of C_i(+1) | of C_i(0). Brackets mark a point that the curve leaves out, as one charge's electrons are changing their state there or before it, and a dash one that wasn't obtained.", "points": ["-2.04 | -3.99 | 2.742 | –", "-1.49 | -2.90 | 1.408 | –", "-0.85 | -1.67 | 0.533 | (2.454)", "-0.37 | -0.72 | 0.117 | 1.738", "0.00 | 0.00 | 0.000 | 1.073", "0.25 | 0.49 | 0.063 | 0.651", "0.50 | 0.98 | 0.263 | 0.308", "0.75 | 1.47 | 0.610 | 0.081", "1.00 | 1.95 | 1.107 | 0.000", "1.33 | 2.60 | 1.989 | 0.158", "1.64 | 3.21 | 3.022 | 0.614", "1.95 | 3.82 | (4.280) | 1.410", "2.28 | 4.45 | – | 2.607"]}, "host_crystal": {"primitive_cell_Å": ["5.1534 0.0000 -0.0098", "0.0000 5.2249 0.0000", "-0.8617 0.0000 5.2606"], "supercell_matrix": [[-1, -2, -1], [1, -2, 1], [-2, 1, 1]], "nearest_image_Å": 12.5, "means_over_directions_in_r²SCAN": {"optical_permittivity": 4.86, "static_permittivity": 20.1, "mean_longitudinal_optical_phonon_meV": 87}, "masses_of_one_band_and_valley_in_HSE06": {"electron": {"density_of_states": 3.1, "harmonic_mean": 1.4}, "hole": {"density_of_states": 3.3, "harmonic_mean": 2.6}}}, "notes_on_the_results": {"notes_with_values_in_HSE06_unless_they_name_another_method": ["C_i(+1) is never the lowest charge (a negative U), by at least 0.08 eV: +2 and -2 are equal at 3.62 eV from the valence band's edge.", "C_i(0) is never the lowest charge (a negative U), by at least 0.09 eV: +2 and -2 are equal at 3.62 eV from the valence band's edge."]}, "run_times": ["HSE06 relaxation and search for lower electronic states in our DFT code, 3 runs (145 atoms): 23 to 26 s each on one H100.", "HSE06 in our DFT code: both charges' relaxations, the points of both curves, and the searches for lower electronic states (145 atoms): 164 s on one H100.", "HSE06 relaxation of the perfect supercell, and band edges in the primitive cell, in our DFT code (144 atoms): 16 s on one H200.", "HSE06 electron–phonon couplings with the band edges in our DFT code (145 atoms): 129 s on one H100.", "DD-r²SCAN in our DFT code: both charges' relaxations, the points of both curves, and the searches for lower electronic states (145 atoms): 202 s on one H100.", "DD-r²SCAN relaxation of the perfect supercell, and band edges in the primitive cell, in our DFT code (144 atoms): 24 s on one H200.", "HISS in our DFT code: both charges' relaxations, the points of both curves, and the searches for lower electronic states (145 atoms): 222 s on one H100.", "HISS relaxation of the perfect supercell, and band edges in the primitive cell, in our DFT code (144 atoms): 33 s on one H200.", "r²SCAN in our DFT code: both charges' relaxations, the points of both curves, and the searches for lower electronic states (145 atoms): 860 s on 32 vCPUs (AMD EPYC 9755).", "r²SCAN relaxation of the perfect supercell, and band edges in the primitive cell, in our DFT code (144 atoms): 12 s on 32 vCPUs (AMD EPYC)."]}